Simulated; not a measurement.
{"material": "Pb(111) on MgAl₂O₄(001) (spinel structure)", "family": "metal films on oxides and halides", "design": {"metal": "Pb(111)", "substrate": "MgAl2O4(001)"}, "interface": "Pb(111) on MgAl₂O₄(001) (spinel structure)", "metal_structure": "fcc", "model": "A clean film on a clean face, at 0 K. It is strained to a common cell with at least six of its atoms to a layer, and never to a smaller one or a multiple of that, even where the two lattices match, so it usually meets the face at many different sites. The work of adhesion is the work to part them, or twice the metal's surface energy if that is less. The contact angle follows from it by the Young–Dupré equation.", "method": "r²SCAN+rVV10 with PAW, in the DFT code. The learned potential PET-MAD searched for the face's reconstruction and the film's placing, and DFT relaxed the lowest that it found, with the ceramic's lower half held and the film's outer layers rigid. There is no dipole correction. Each material's crystal, the ceramic's surface energy and the metal's were calculated once beforehand, and aren't among this design's timed runs. The crystals are from the DFT code, and a surface energy whose method isn't given above is from the DFT code.", "check_against_measurements": {"summary": "The work of adhesion was compared with published wetting, mostly read at second hand (Harding 1970, Ogino 1973, Li 1992, Gladkikh 2015, and others). Nearly all is of liquid drops, whose works were divided by 0.78, the median ratio of the liquids' measured tensions to the calculated surface energies. On 46 pairs, changes were 0.73 J/m² off, against 0.84 for predicting none, but changes of substrate alone were no better than predicting none, and Fe, Co and Ni on silica came out about 1 J/m² too low. So the least change is supported only for a change of metal. A single contact angle, fitted to all pairs, does better, at 0.60. Pairs that reacted in the laboratory were left out, though some are allowed here, such as Ti on MgO. The angle was not scored, and the height and the barrier are unchecked. Three pairs that were found later, on Y₂O₃ and BaTiO₃, were missed by 0.4 to 0.6 J/m², and leave those figures nearly as they are. Only 16 of the listed crystals were compared, so the rest are unchecked, as are films of Sb, Bi and compounds.", "properties": {"work of adhesion": {"bar": "missed, with an error in a change of 0.73 J/m² where at most 0.45 was allowed, and 73% of signs right where 80% were needed", "least_change_taken_as_resolved": "0.8 J/m²"}}, "failed": {"a work of adhesion's change between two substrates": "an error in a change of 0.68 J/m², against a bar of 0.45 and 0.60 for predicting no change"}}, "warnings": ["This face is polar, so half of its outermost plane was moved to the slab's other side. A real one may be compensated otherwise.", "To fit the cell, the film is strained by over 7% in one direction, far more than a thick film would hold. The work to part is that strained film's, while the metal's surface energy, which sets the contact angle and caps the work of adhesion, is the unstrained one."], "work_of_adhesion_J_per_m2": 0.4, "work_to_part_J_per_m2": 0.4, "work_to_part_before_sides_relax_J_per_m2": 0.41, "work_to_part_by_PET_MAD_J_per_m2": 0.14, "given_back_as_sides_relax_J_per_m2": {"film": 0.01, "ceramic": 0.01}, "contact_angle_degrees": 98, "metal_surface_energy_J_per_m2": 0.47, "ceramic_surface_energy_mean_of_both_faces_J_per_m2": 1.57, "first_layer_above_highest_ceramic_atom_angstrom": 3.1, "first_layer_to_nearest_ceramic_atom": {"Pb–Mg": {"least_angstrom": 3.62, "mean_angstrom": 4.0, "film_atoms": 12, "film_atoms_near_the_least": 6, "near_means_within_angstrom": 0.35}, "Pb–O": {"least_angstrom": 3.04, "mean_angstrom": 3.35, "film_atoms": 12, "film_atoms_near_the_least": 4, "near_means_within_angstrom": 0.35}, "Pb–Al": {"least_angstrom": 3.63, "mean_angstrom": 3.78, "film_atoms": 12, "film_atoms_near_the_least": 12, "near_means_within_angstrom": 0.35}}, "in_the_top_angstrom_of_a_cell_of_the_bare_face": "8 O, 3 Mg and 4 Al", "area_angstrom2": 130.2, "film_principal_strains": [0.0859, -0.0595], "angle_as_laid_between_film_shortest_in_plane_bond_and_face_shortest_repeat_degrees": 11.3, "k_mesh": [2, 2, 1], "electron_barrier_with_HSE06_edges_eV": 3.17, "ceramic_HSE06_gap_on_its_mesh_eV": 7.25, "barrier_range_over_the_middle_atoms_eV": 0.45, "barrier_definition": "The bulk's HSE06 conduction edge, lined up on the electrostatic potential at the slab's middle atoms, less the slab's r²SCAN+rVV10 Fermi level. The range is the span of those atoms' line-ups. That span is between single sites of a thin, relaxed slab, and isn't the mean's error. In 173 test designs the innermost atoms alone moved the mean by at most about 0.25 eV.", "structure_relaxed_by_PET_MAD": {"cell_angstrom": [[0.0, 11.412, 0.0], [-11.412, 0.0, 0.0], [0.0, 0.0, 29.278]], "elements": ["Mg", "Mg", "O", "O", "O", "O", "O", "O", "O", "O", "Al", "Al", "Al", "Al", "Al", "Al", "Al", "Al", "O", "O", "O", "O", "O", "O", "O", "O", "Mg", "Mg", "Mg", "Mg", "O", "O", "O", "O", "O", "O", "O", "O", "Al", "Al", "Al", "Al", "Al", "Al", "Al", "Al", "O", "O", "O", "O", "O", "O", "O", "O", "Mg", "Mg", "Mg", "Mg", "O", "O", "O", "O", "O", "O", "O", "O", "Al", "Al", "Al", "Al", "Al", "Al", "Al", "Al", "O", "O", "O", "O", "O", "O", "O", "O", "Mg", "Mg", "Mg", "Mg", "O", "O", "O", "O", "O", "O", "O", "O", "Al", "Al", "Al", "Al", "Al", "Al", "Al", "Al", "O", "O", "O", "O", "O", "O", "O", "O", "Mg", "Mg", "Pb", "Pb", "Pb", "Pb", "Pb", "Pb", "Pb", "Pb", "Pb", "Pb", "Pb", "Pb", "Pb", "Pb", "Pb", "Pb", "Pb", "Pb", "Pb", "Pb", "Pb", "Pb", "Pb", "Pb", "Pb", "Pb", "Pb", "Pb", "Pb", "Pb", "Pb", "Pb", "Pb", "Pb", "Pb", "Pb", "Pb", "Pb", "Pb", "Pb", "Pb", "Pb", "Pb", "Pb", "Pb", "Pb", "Pb", "Pb"], "positions_angstrom": [[-7.124, 7.127, 5.718], [-1.418, 1.421, 5.718], [-0.004, 11.315, 5.502], [-5.71, 5.609, 5.502], [-11.408, 5.427, 5.536], [-5.702, 11.133, 5.536], [-0.007, 8.838, 5.535], [-5.713, 3.132, 5.535], [-11.412, 2.95, 5.5], [-5.706, 8.656, 5.5], [-7.097, 4.261, 5.802], [-1.391, 9.968, 5.802], [-1.378, 4.291, 5.783], [-7.084, 9.997, 5.783], [-10.022, 4.299, 5.802], [-4.316, 10.005, 5.802], [-4.329, 4.267, 5.784], [-10.035, 9.973, 5.784], [-8.476, 5.534, 5.738], [-2.77, 11.24, 5.738], [-2.94, 5.535, 5.719], [-8.646, 11.241, 5.719], [-8.646, 3.025, 5.738], [-2.94, 8.731, 5.738], [-2.769, 3.024, 5.719], [-8.475, 8.73, 5.719], [-0.001, 7.133, 6.464], [-5.707, 1.427, 6.464], [-9.993, 1.432, 5.716], [-4.287, 7.138, 5.716], [-9.812, 4.295, 7.634], [-4.106, 10.001, 7.634], [-4.114, 4.265, 7.608], [-9.82, 9.971, 7.608], [-7.307, 4.264, 7.634], [-1.601, 9.97, 7.634], [-1.593, 4.294, 7.608], [-7.299, 10.0, 7.608], [-8.536, 2.854, 7.757], [-2.83, 8.56, 7.757], [-2.88, 2.859, 7.715], [-8.586, 8.565, 7.715], [-2.826, 5.7, 7.714], [-8.533, 11.407, 7.714], [-8.584, 5.705, 7.757], [-2.878, 11.411, 7.757], [-1.541, 7.128, 7.762], [-7.247, 1.422, 7.762], [-7.348, 7.136, 7.731], [-1.642, 1.43, 7.731], [-4.065, 7.128, 7.731], [-9.771, 1.422, 7.731], [-9.873, 7.137, 7.762], [-4.167, 1.431, 7.762], [0.0, 9.986, 8.686], [-5.706, 4.28, 8.686], [0.0, 4.28, 8.686], [-5.706, 9.986, 8.686], [-2.85, 8.344, 9.649], [-8.556, 2.638, 9.648], [-8.563, 8.445, 9.614], [-2.857, 2.738, 9.614], [-2.849, 5.821, 9.614], [-8.555, 0.115, 9.614], [-8.564, 5.922, 9.647], [-2.858, 0.216, 9.648], [-9.987, 1.404, 9.607], [-4.28, 7.11, 9.608], [-9.991, 7.158, 9.65], [-4.285, 1.452, 9.652], [-1.422, 7.108, 9.651], [-7.128, 1.402, 9.652], [-1.426, 1.449, 9.608], [-7.132, 7.156, 9.608], [-0.02, 2.68, 9.747], [-5.723, 8.387, 9.748], [-11.393, 8.395, 9.773], [-5.69, 2.688, 9.775], [-0.02, 5.87, 9.774], [-5.723, 0.164, 9.775], [-11.394, 0.173, 9.746], [-5.69, 5.879, 9.748], [-8.557, 5.703, 11.66], [-2.844, 11.41, 11.667], [-2.857, 4.28, 10.881], [-8.556, 9.986, 10.885], [-1.258, 7.215, 11.654], [-6.966, 1.508, 11.657], [-1.256, 1.349, 11.638], [-6.964, 7.054, 11.639], [-10.156, 1.506, 11.637], [-4.45, 7.213, 11.639], [-10.155, 7.052, 11.655], [-4.449, 1.345, 11.656], [-0.014, 5.662, 11.598], [-5.721, 11.368, 11.596], [-11.391, 11.38, 11.575], [-5.683, 5.675, 11.578], [-11.398, 8.604, 11.594], [-5.69, 2.897, 11.598], [-0.022, 2.885, 11.577], [-5.729, 8.59, 11.576], [-10.092, 4.278, 11.847], [-4.38, 9.984, 11.868], [-10.251, 9.991, 11.861], [-4.55, 4.285, 11.848], [-1.319, 9.99, 11.848], [-7.033, 4.284, 11.864], [-1.164, 4.276, 11.861], [-6.862, 9.981, 11.854], [-2.856, 8.562, 11.666], [-8.568, 2.857, 11.66], [-7.341, 4.275, 15.161], [-10.211, 6.165, 15.2], [-1.664, 4.27, 15.064], [-4.507, 6.189, 15.164], [-7.366, 8.093, 15.133], [-10.22, 9.981, 15.09], [-1.644, 8.042, 15.197], [-4.508, 9.978, 15.156], [-7.367, 0.45, 15.132], [-10.21, 2.373, 15.202], [-1.646, 0.5, 15.194], [-4.511, 2.352, 15.162], [-6.568, 2.327, 17.875], [-9.403, 4.263, 17.888], [-0.873, 2.393, 17.884], [-3.736, 4.262, 17.856], [-6.567, 6.201, 17.877], [-9.431, 8.074, 17.874], [-0.874, 6.131, 17.884], [-3.712, 8.067, 17.896], [-6.578, 9.969, 17.872], [-9.43, 0.451, 17.877], [-0.858, 9.971, 17.852], [-3.714, 0.459, 17.895], [-5.904, 0.475, 20.918], [-8.757, 2.377, 20.918], [-0.198, 0.475, 20.918], [-3.051, 2.377, 20.918], [-5.904, 4.279, 20.918], [-8.757, 6.181, 20.918], [-0.198, 4.279, 20.918], [-3.051, 6.181, 20.918], [-5.904, 8.083, 20.918], [-8.757, 9.985, 20.918], [-0.198, 8.083, 20.918], [-3.051, 9.985, 20.918], [-7.806, 4.279, 23.778], [-10.659, 6.181, 23.778], [-2.1, 4.279, 23.778], [-4.953, 6.181, 23.778], [-7.806, 8.083, 23.778], [-10.659, 9.985, 23.778], [-2.1, 8.083, 23.778], [-4.953, 9.985, 23.778], [-7.806, 0.475, 23.778], [-10.659, 2.377, 23.778], [-2.1, 0.475, 23.778], [-4.953, 2.377, 23.778]]}, "structure_relaxed_by_DFT": {"cell_angstrom": [[0.0, 11.412, 0.0], [-11.412, 0.0, 0.0], [0.0, 0.0, 29.278]], "elements": ["Mg", "Mg", "O", "O", "O", "O", "O", "O", "O", "O", "Al", "Al", "Al", "Al", "Al", "Al", "Al", "Al", "O", "O", "O", "O", "O", "O", "O", "O", "Mg", "Mg", "Mg", "Mg", "O", "O", "O", "O", "O", "O", "O", "O", "Al", "Al", "Al", "Al", "Al", "Al", "Al", "Al", "O", "O", "O", "O", "O", "O", "O", "O", "Mg", "Mg", "Mg", "Mg", "O", "O", "O", "O", "O", "O", "O", "O", "Al", "Al", "Al", "Al", "Al", "Al", "Al", "Al", "O", "O", "O", "O", "O", "O", "O", "O", "Mg", "Mg", "Mg", "Mg", "O", "O", "O", "O", "O", "O", "O", "O", "Al", "Al", "Al", "Al", "Al", "Al", "Al", "Al", "O", "O", "O", "O", "O", "O", "O", "O", "Mg", "Mg", "Pb", "Pb", "Pb", "Pb", "Pb", "Pb", "Pb", "Pb", "Pb", "Pb", "Pb", "Pb", "Pb", "Pb", "Pb", "Pb", "Pb", "Pb", "Pb", "Pb", "Pb", "Pb", "Pb", "Pb", "Pb", "Pb", "Pb", "Pb", "Pb", "Pb", "Pb", "Pb", "Pb", "Pb", "Pb", "Pb", "Pb", "Pb", "Pb", "Pb", "Pb", "Pb", "Pb", "Pb", "Pb", "Pb", "Pb", "Pb"], "positions_angstrom": [[-7.124, 7.127, 5.718], [-1.418, 1.421, 5.718], [-0.004, 11.315, 5.502], [-5.71, 5.609, 5.502], [-11.408, 5.427, 5.536], [-5.702, 11.133, 5.536], [-0.007, 8.838, 5.535], [-5.713, 3.132, 5.535], [-11.412, 2.95, 5.5], [-5.706, 8.656, 5.5], [-7.097, 4.261, 5.802], [-1.391, 9.968, 5.802], [-1.378, 4.291, 5.783], [-7.084, 9.997, 5.783], [-10.022, 4.299, 5.802], [-4.316, 10.005, 5.802], [-4.329, 4.267, 5.784], [-10.035, 9.973, 5.784], [-8.476, 5.534, 5.738], [-2.77, 11.24, 5.738], [-2.94, 5.535, 5.719], [-8.646, 11.241, 5.719], [-8.646, 3.025, 5.738], [-2.94, 8.731, 5.738], [-2.769, 3.024, 5.719], [-8.475, 8.73, 5.719], [-0.001, 7.133, 6.464], [-5.707, 1.427, 6.464], [-9.993, 1.432, 5.716], [-4.287, 7.138, 5.716], [-9.812, 4.295, 7.634], [-4.106, 10.001, 7.634], [-4.114, 4.265, 7.608], [-9.82, 9.971, 7.608], [-7.307, 4.264, 7.634], [-1.601, 9.97, 7.634], [-1.593, 4.294, 7.608], [-7.299, 10.0, 7.608], [-8.536, 2.854, 7.757], [-2.83, 8.56, 7.757], [-2.88, 2.859, 7.715], [-8.586, 8.565, 7.715], [-2.826, 5.7, 7.714], [-8.533, 11.407, 7.714], [-8.584, 5.705, 7.757], [-2.878, 11.411, 7.757], [-1.541, 7.128, 7.762], [-7.247, 1.422, 7.762], [-7.348, 7.136, 7.731], [-1.642, 1.43, 7.731], [-4.065, 7.128, 7.731], [-9.771, 1.422, 7.731], [-9.873, 7.137, 7.762], [-4.167, 1.431, 7.762], [0.0, 9.986, 8.686], [-5.706, 4.28, 8.686], [0.0, 4.28, 8.686], [-5.706, 9.986, 8.686], [-2.85, 8.344, 9.64], [-8.556, 2.637, 9.64], [-8.564, 8.445, 9.607], [-2.859, 2.739, 9.606], [-2.85, 5.82, 9.606], [-8.556, 0.114, 9.606], [-8.564, 5.922, 9.64], [-2.859, 0.216, 9.64], [-9.988, 1.404, 9.614], [-4.282, 7.11, 9.614], [-9.992, 7.157, 9.656], [-4.286, 1.451, 9.656], [-1.423, 7.108, 9.656], [-7.129, 1.402, 9.656], [-1.427, 1.449, 9.614], [-7.133, 7.155, 9.614], [-0.021, 2.681, 9.737], [-5.724, 8.386, 9.737], [-11.395, 8.395, 9.764], [-5.693, 2.687, 9.765], [-0.021, 5.87, 9.765], [-5.723, 0.165, 9.765], [-11.395, 0.172, 9.737], [-5.692, 5.88, 9.737], [-8.56, 5.704, 11.664], [-2.847, 11.41, 11.664], [-2.858, 4.28, 10.88], [-8.559, 9.986, 10.883], [-1.262, 7.21, 11.632], [-6.968, 1.507, 11.637], [-1.26, 1.351, 11.613], [-6.966, 7.053, 11.618], [-10.156, 1.502, 11.613], [-4.449, 7.213, 11.616], [-10.154, 7.055, 11.632], [-4.447, 1.345, 11.635], [-0.015, 5.662, 11.589], [-5.724, 11.369, 11.589], [-11.397, 11.38, 11.568], [-5.686, 5.674, 11.569], [-11.403, 8.602, 11.588], [-5.692, 2.897, 11.59], [-0.02, 2.885, 11.568], [-5.73, 8.59, 11.569], [-10.096, 4.276, 11.825], [-4.382, 9.983, 11.85], [-10.256, 9.991, 11.846], [-4.554, 4.285, 11.824], [-1.321, 9.989, 11.827], [-7.036, 4.282, 11.847], [-1.164, 4.274, 11.847], [-6.862, 9.98, 11.827], [-2.857, 8.562, 11.664], [-8.57, 2.855, 11.665], [-7.254, 4.274, 14.976], [-10.139, 6.145, 15.004], [-1.628, 4.274, 14.852], [-4.432, 6.221, 14.949], [-7.327, 8.102, 14.916], [-10.149, 9.983, 14.89], [-1.57, 8.039, 15.014], [-4.434, 9.977, 14.97], [-7.324, 0.445, 14.919], [-10.139, 2.399, 15.003], [-1.573, 0.508, 15.012], [-4.432, 2.328, 14.951], [-6.505, 2.318, 17.643], [-9.33, 4.271, 17.678], [-0.827, 2.419, 17.655], [-3.705, 4.275, 17.634], [-6.507, 6.231, 17.642], [-9.38, 8.064, 17.642], [-0.825, 6.126, 17.656], [-3.653, 8.079, 17.679], [-6.541, 9.978, 17.648], [-9.38, 0.484, 17.644], [-0.789, 9.98, 17.645], [-3.654, 0.465, 17.678], [-5.889, 0.469, 20.587], [-8.742, 2.371, 20.587], [-0.183, 0.469, 20.587], [-3.036, 2.371, 20.587], [-5.889, 4.274, 20.587], [-8.742, 6.176, 20.587], [-0.183, 4.274, 20.587], [-3.036, 6.176, 20.587], [-5.889, 8.078, 20.587], [-8.742, 9.98, 20.587], [-0.183, 8.078, 20.587], [-3.036, 9.98, 20.587], [-7.791, 4.274, 23.447], [-10.644, 6.176, 23.447], [-2.084, 4.274, 23.447], [-4.938, 6.176, 23.447], [-7.791, 8.078, 23.447], [-10.644, 9.98, 23.447], [-2.084, 8.078, 23.447], [-4.938, 9.98, 23.447], [-7.791, 0.469, 23.447], [-10.644, 2.372, 23.447], [-2.084, 0.469, 23.447], [-4.938, 2.372, 23.447]]}, "run_times": ["search of a film's placings with PET-MAD (160 atoms): 117 s on 16 vCPUs (AMD EPYC).", "r²SCAN+rVV10 relaxation of a slab, 5 runs (48 to 160 atoms): 25 to 215 s each on 16 vCPUs (AMD EPYC).", "r²SCAN+rVV10 relaxation of a joined cell (160 atoms): 553 s on 16 vCPUs (Intel Xeon).", "r²SCAN+rVV10 relaxation of a bare slab, 2 runs (112 atoms): 72 to 89 s each on 16 vCPUs (AMD EPYC).", "r²SCAN+rVV10 relaxation of a bare film in the DFT code, 2 runs (48 atoms): 51 to 89 s each on 16 vCPUs (AMD EPYC).", "r²SCAN+rVV10 single point of a crystal (14 atoms): 4 s on 16 vCPUs (AMD EPYC).", "HSE06 single point of a crystal (14 atoms): 8 s on 16 vCPUs (AMD EPYC).", "r²SCAN+rVV10 single point of a joined cell (160 atoms): 68 s on 16 vCPUs (AMD EPYC)."]}